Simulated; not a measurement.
{"formula": "V8Fe", "space_group": "I4/mmm", "property": "plasma frequency and Fermi velocity", "method": {"name": "r²SCAN", "program": "The DFT code and BoltzTraP2 26.3.1", "known_error": "In our tests on 28 metals, its plasma frequencies missed the measured ones by 13% in the median and were mostly too high, most of all in the magnets Fe and FeSn, at 1.7 and 2.6 times the measured."}, "notes": ["BoltzTraP2 interpolated the bands from 457 irreducible k-points. The sums over the Fermi surface are at 300 K, without spin–orbit coupling. The plasma frequency is Drude's, unscreened. All electrons are taken to have one mean free path λ, which isn't calculated. Correlations that make electrons heavier are left out.", "These are the figures of the magnetic order that is given, and can change much with that order.", "The remaining notes are on the crystal's structure and ground state.", "r²SCAN puts the magnetic metals Cr, Fe and Co too low in energy beside many of their compounds, so one that has been made can seem unstable, most of all where that element is among its competing phases.", "r²SCAN can give a metal moments that are too large, or that the real one lacks, and can choose the wrong order."], "values": {"plasma_frequency_eV": 5.3, "rms_fermi_velocity_1e5_m_per_s": 3.6, "resistivity_times_mean_free_path_1e-16_ohm_m2": 7.06, "lowest_plasma_frequency_eV": 4.63, "highest_plasma_frequency_eV": 6.43, "resistivity_times_mean_free_path_along_best_axis_1e-16_ohm_m2": 4.5, "resistivity_times_mean_free_path_along_worst_axis_1e-16_ohm_m2": 9.86, "spin_polarisation_of_current_percent": 24}, "structure": {"cell": {"a": 8.884, "c": 2.951}, "sites": [["V", "8h", 0.3361, 0.3361, 0], ["V", "8i", 0.333, 0, 0], ["Fe", "2a", 0, 0, 0]], "relaxed_in": "r²SCAN", "starting_structure": "a calculated one from the Open Quantum Materials Database"}, "ground_state": {"method": "r²SCAN", "program": "dft", "energy_above_hull_meV_per_atom": 2, "magnetic_order": "ferrimagnetic"}, "notes_on_the_results": {"notes": ["The plasma frequency is 4.63 eV in the ab plane and 6.43 along c, with a root mean square of 5.30.", "The resistivity times λ is 9.86 × 10⁻¹⁶ Ω m² in the ab plane and 4.50 along c, with a harmonic mean of 7.06.", "The mean plasma frequency is 4.17 eV for the majority spin and 3.28 eV for the minority spin, which add in squares. In these sums the two spins have 0.49 and 0.59 states per eV and atom, with root-mean-square velocities of 4.20 and 3.01 × 10⁵ m/s. With one relaxation time, the current's spin polarisation is 24%, in favour of the majority spin."]}, "run_times": {"this_property": ["r²SCAN single point with band energies, 5 runs (9 atoms, 768 k-points, spin-polarised): from 15 s (bands at 78 k-points) to 28 s (bands at 457 k-points) on 16 vCPUs (AMD EPYC), summing to 1.9 min.", "BoltzTraP2, band interpolation and Boltzmann transport, 3 runs (9 atoms, 25 bands): from 11 s (78 irreducible k-points) to 13 s (210 irreducible k-points) on 4 vCPUs (AMD EPYC), summing to 36 s.", "Together these used 32 vCPU-minutes."]}}